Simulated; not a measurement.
{"formula": "LiAcCd2O4", "space_group": "Cmcm", "property": "orbital make-up of the electronic states", "method": {"name": "r²SCAN, with Löwdin's projections of the states", "program": "our DFT code", "known_error": "In our tests on 61 crystals, our DFT code and VASP agreed within 0.05 eV on a centre and 1 point on a share nine times in ten, but another choice of orbitals often changes a share by 10 to 60% of itself, and typically moves a centre by 0.1 eV, or by 0.3 for an early metal's d and 0.7 for a metal's p."}, "notes": ["Our DFT code projects the states on free atoms' orbitals, made orthogonal by Löwdin's method, and our own script averages over energy, so counts and shares are approximate.", "A shell's centre is the mean energy of the middle 80% of its filled states, over all its element's atoms, and its marks are the means around their 10% and 90% points. Its count includes its share of the bonds, so a formally empty shell has one too.", "What a shell has below the lowest energy that is counted, as in the 2s bands of N, O and F, is left out, so its count can be short.", "In our tests against measurement (in arXiv:1505.05245 and arXiv:2007.11150), r²SCAN put the d states of Zn and Cd 1.6 to 3.2 eV too high.", "Energies are from the valence-band top, and states are counted down to −12 eV, or −17 for Cd 4d. A shell may have gaps between its marks, so its centre is a mean and needn't be a level. Weight in a distant band can pull a mark far out, and the centre too.", "The shares of the highest filled and the lowest empty state are means over any states that are degenerate with them. Those within 0.3 eV can differ, since a flatter band nearby can outweigh that state.", "The d shell of Ac is wide enough to take in part of the neighbours' states, so its weight in the filled states can be too high.", "The f shell of Ac is empty in the free atom, so its count is mixed in from other states, and its weight in the filled states depends much on the projection.", "The values leave out spin–orbit coupling.", "The remaining notes are on the crystal's structure and ground state.", "The gap of an oxide of Zn, Cd, In or tetravalent Sn in r²SCAN is often half the real one."], "caution": "Some of these results are doubtful; see the notes after them.", "values": {"filled_shells": {"Cd 4d": {"electrons_per_atom": 9.9, "centre_eV": -6.67, "lower_mark_eV": -7.0, "upper_mark_eV": -5.4}, "Ac 6d": {"electrons_per_atom": 1.2, "centre_eV": -2.64, "lower_mark_eV": -4.8, "upper_mark_eV": -1.1}, "Ac 5f": {"electrons_per_atom": 0.5, "centre_eV": -2.26, "lower_mark_eV": -4.5, "upper_mark_eV": -0.9}, "O 2p": {"electrons_per_atom": 5.1, "centre_eV": -1.85, "lower_mark_eV": -4.2, "upper_mark_eV": -0.5}}, "shares_within_0.3_eV_of_the_valence_band_top_percent": {"O 2p": 86, "Cd 4d": 10, "Ac 6d": 1, "Ac 5f": 1, "the rest": 3}, "shares_within_0.3_eV_of_the_conduction_band_bottom_percent": {"O 2p": 13, "Ac 5f": 1, "the rest": 85}, "shares_of_the_highest_filled_state_percent": {"O 2p": 87, "Cd 4d": 11, "the rest": 1}, "shares_of_the_lowest_empty_state_percent": {"O 2p": 8, "Ac 5f": 1, "the rest": 90}}, "structure": {"cell": {"a": 3.484, "b": 11.147, "c": 11.079}, "sites": [["Li", "4c", 0, 0.1597, 0.25], ["Cd", "8f", 0, 0.3692, 0.5511], ["Ac", "4c", 0, 0.8912, 0.25], ["O", "4a", 0, 0, 0], ["O", "4c", 0, 0.5641, 0.25], ["O", "8f", 0, 0.2742, 0.1249]], "relaxed_in": "r²SCAN", "starting_structure": "a calculated one from the Alexandria database"}, "ground_state": {"method": "r²SCAN", "program": "our DFT code", "energy_above_hull_meV_per_atom": 33, "magnetic_order": "none"}, "notes_on_the_results": {"notes": ["The rest of the states lies in shells that aren't named, such as most elements' outer s, or in no orbital, as between the atoms. At the conduction-band bottom it is so large that the named shells are a poor description. Most metals' empty p shells aren't projected on, so their neighbours' counts and shares take in part of that weight."]}, "run_times": {"this_property": ["Our DFT code, r²SCAN single point with density of states (16 atoms, 192 k-points, 1,445-point k-mesh for the density of states): 46 s on 16 vCPUs (Intel Xeon)."]}}